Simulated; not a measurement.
{"formula": "Sn3W(PO4)6", "space_group": "R3", "property": "Bader charges", "method": {"name": "r²SCAN, with Bader's analysis of the density", "program": "our DFT code", "known_error": "In our tests on over 100 crystals, our DFT code's and VASP's mean charges of an element differed by 0.01 e in the median, and by about 0.3 e at most, in perchlorates, where our DFT code's match a calculation with all the electrons."}, "notes": ["Sites are numbered by element in the order of the structure's list, and are given only where an element's atoms differ by 0.05 e or more.", "A Bader charge is not an oxidation state: in a salt it's usually smaller, and in an alloy it also counts how the atoms share the space.", "Our own script averages the atoms' charges, and gives any maximum of the density on a bond between two like atoms of a non-metal or metalloid to those atoms.", "The values leave out spin–orbit coupling.", "The remaining notes are on the crystal's structure and ground state.", "In a wide-gap oxide of Ti, V, Nb, Ta, Mo or W, the gap in r²SCAN is typically 0 to 15% below the measured edge of absorption, by our tests.", "With spin–orbit coupling a gap in r²SCAN is usually too narrow, so it needn't be nearer the real one than the gap without."], "caution": "The crystal's structure or ground state is in some doubt; see the notes after the results.", "values": {"mean_charges_e": {"Sn": 2.81, "W": 3.28, "P": 3.92, "O": -1.47}, "charges_of_unlike_sites_e": {"O1": -1.34, "O2": -1.52, "O3": -1.51, "O4": -1.49, "O5": -1.51, "O6": -1.51, "O7": -1.5, "O8": -1.37}, "mean_basin_volumes_Å3": {"Sn": 9.3, "W": 8.6, "P": 2.7, "O": 16.2}}, "structure": {"cell": {"a": 8.501, "c": 22.453}, "sites": [["Sn", "3a", 0, 0, 0], ["Sn", "3a", 0, 0, 0.2137], ["Sn", "3a", 0, 0, 0.5053], ["W", "3a", 0, 0, 0.7154], ["P", "9b", -0.0002, 0.2867, 0.6071], ["P", "9b", -0.0037, 0.7163, 0.109], ["O", "9b", -0.0048, 0.8177, 0.7645], ["O", "9b", 0.0059, 0.8085, 0.0507], ["O", "9b", 0.0722, 0.2209, 0.5569], ["O", "9b", 0.0875, 0.2263, 0.2647], ["O", "9b", 0.1878, 0.7441, 0.8271], ["O", "9b", 0.1775, 0.729, 0.1206], ["O", "9b", 0.128, 0.4875, 0.6158], ["O", "9b", 0.1526, 0.4826, 0.3321]], "relaxed_in": "r²SCAN", "starting_structure": "a calculated one from the Materials Project"}, "ground_state": {"method": "r²SCAN", "program": "our DFT code", "energy_above_hull_meV_per_atom": 5, "magnetic_order": "none"}, "notes_on_the_results": {"notes": ["The basins leave out 6% of the cell, where the density is under 0.001 electrons per bohr³.", "The remaining notes are on the crystal's structure and ground state.", "The crystal's relaxation moved far from the starting structure."]}, "run_times": {"this_property": ["Our DFT code, r²SCAN single point with Bader charges (34 atoms, 98 k-points): 26 s on 16 vCPUs (AMD EPYC)."]}}